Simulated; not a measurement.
{"formula": "Sr2NiGa", "space_group": "R3m", "property": "optical response and colour of a metal", "method": {"name": "r²SCAN+rVV10", "program": "dft", "known_error": "In our tests on 21 metals, its reflectance near 633 nm missed the measured one by 4 percentage points in the median, but by 19 to 28 in copper, TiN and AuAl₂, and in an earlier test by 38 in VN."}, "notes": ["The spectrum is that of independent particles, without local fields or spin–orbit coupling. The free electrons' damping isn't calculated, but taken as 0.1 eV. The transitions between bands are smeared by 0.1 eV, and their lifetimes, which would smooth peaks and dips, are left out.", "A reflectance is a flat surface's at normal incidence, and the colour is that of its mirror reflection in daylight. They and ε are means over polarisations. The film is free-standing and has that mean ε, and the sunlight is AM1.5G. The sphere is far smaller than the wavelength, and a value for a range is a mean over photon energy.", "Local fields would change ε most for light polarised perpendicular to its layers.", "The lowest plasmon is taken as the first energy at which ε₁ rises through zero with an ε₂ under 2, or under 5 if that zero is sharp. The strongest peak of energy loss can lie far higher."], "values": {"unscreened_plasma_energy_of_free_electrons_eV": 3.91, "least_unscreened_plasma_energy_over_polarisations_eV": 2.87, "polarisation_of_plasmon_and_onset": "across c", "lowest_plasmon_eV": 4.99, "interband_onset_eV": null, "width_of_clear_window_above_plasmon_eV": 0.0, "reflectance_percent": {"450 nm": 52, "550 nm": 60, "633 nm": 60, "650 nm": 61}, "permittivity_at_633_nm": {"ε1": -7.3, "ε2": 8.1}, "interband_ε2": {"0.5 eV": 59, "0.75 eV": 22, "1 eV": 19, "1.25 eV": 20, "1.5 eV": 13, "2 eV": 7.8, "3 eV": 3.6, "5 eV": 1.8}, "plasmonic_quality_−ε1/ε2_at_633_nm": 0.9, "colour_CIELAB": {"L*": 82, "a*": -3, "b*": 6, "C*": 7}, "sunlight_absorbed_by_an_opaque_piece_percent": 37, "daylight_through_a_10_nm_film_percent": 49, "width_of_hyperbolic_range_eV": 0.0, "absorption_of_a_small_sphere_in_water_um2_per_um3": {"400 to 700 nm": 42, "700 to 1350 nm": 8.1}, "mean_interband_ε2_from_800_to_2500_nm": 23}, "structure": {"cell": {"a": 4.221, "c": 24.39}, "sites": [["Sr", "3a", 0, 0, 0], ["Sr", "3a", 0, 0, 0.1708], ["Ni", "3a", 0, 0, 0.4186], ["Ga", "3a", 0, 0, 0.7521]], "relaxed_in": "r²SCAN+rVV10", "starting_structure": "a calculated one from the Alexandria database"}, "ground_state": {"method": "r²SCAN+rVV10", "program": "dft", "energy_above_hull_meV_per_atom": 28, "magnetic_order": "none"}, "notes_on_the_results": {"notes": ["The free electrons' plasma energy is 3.91 eV (4.3 across c and 2.9 along c). The plasmon is given for light polarised across c, where the crystal conducts best. With the transitions between bands, the lowest plasmon lies at 4.99 eV, where that polarisation's ε₁ rises through zero and ε₂, with the free electrons' part, is 1.3. By axis, the lowest plasmons are: 4.99 eV across c and 4.83 eV (a zero at 0.94 eV is too damped) along c.", "Up to 8 eV, the mean ε₂ of the transitions between bands has local peaks of 3.7 at 4.2 eV and 2.9 at 7.0 eV. For light polarised across c, the ε₂ of the transitions between bands is already over 1 at 0.3 eV, the lowest energy that is looked at, so no onset is given. It is over 1 at the plasmon, so no clear window, in which it would stay under 1, opens there.", "At 633 nm, by axis, ε is −11 + 8.9i across c and −0.75 + 6.4i along c. Depending on the polarisation, it reflects 71% across c and 38% along c, a contrast of 33 points.", "Between 0.5 and 5 eV, a small sphere of it in water absorbs with its most prominent peak at 3.91 eV, where its cross-section for each volume is 147 μm² per μm³ and ε is −2.9 + 1.8i for the polarisation that absorbs most. The sphere's plasmon needs ε₁ near −3.5 and a small ε₂.", "From 3.27 eV to 4.24 eV, ε₁ is negative for one polarisation and positive for another, and that is the widest of several such stretches. But to count as hyperbolic it has to be larger in size than ε₂ in both, and no such range is 0.05 eV wide. Within that stretch it comes nearest at 3.76 eV, where ε is −3.7 + 3.0i across c and 2.5 + 3.2i along c."]}, "run_times": {"this_property": ["r²SCAN+rVV10 single point with independent-particle optics (4 atoms, 500 k-points, 50 empty bands): 10 min on 4 vCPUs (AMD EPYC)."]}}